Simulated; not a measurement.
{"formula": "Ba3AgBiO6", "space_group": "R-3c", "property": "quasiparticle band gap", "method": {"name": "G₀W₀ from r²SCAN with the DFT code's correction for the incomplete basis, without phonons or spin–orbit coupling, but for the values that name the coupling", "program": "The DFT code, with the basis correction from", "known_error": "In our tests on 29 compounds of Ag, G₀W₀ from r²SCAN with the basis correction and the self-energy's diagonal alone missed 16 measured band gaps by 0.2 eV on average (by 7% in the median) and by 0.4 at worst, and was too wide in 4 and too narrow in 12. It lay from 0.27 eV below to 0.70 eV above the 13 measured optical gaps, which excitons can lower, and differed from them by 9% in the median. Spin–orbit coupling was included in those tests. In our tests on nine simple compounds of Tl, Pb or Bi, with an extrapolated basis, G₀W₀ from r²SCAN was 0.3 eV too wide on average with spin–orbit coupling."}, "notes": ["For the gap with spin–orbit coupling, each band edge is moved as the coupling moves it in r²SCAN.", "Excitons absorb light below this gap: by some tens of meV in a covalent semiconductor, by up to several tenths of an eV in an oxide, and by 1 to 4 eV where molecular ions or separate groups, such as NO₂⁻ or VO₄³⁻, hold them.", "Coordinates of k are in the reciprocal axes of the conventional cell."], "structure": {"cell": {"a": 10.37, "c": 12.42}, "sites": [["Ag", "6a", 0, 0, 0.25], ["Ba", "18e", 0.348, 0, 0.25], ["Bi", "6b", 0, 0, 0], ["O", "36f", 0.02, 0.1765, 0.4009]], "relaxed_in": "r²SCAN", "starting_structure": "a guess, made by putting other elements into another crystal's structure, and relaxing or resizing it with learned potentials"}, "values": {"band_gap_eV": 3.23, "gap_type": "indirect", "valence_top_at": "zone-boundary point k = (0.5, 0.5, 0)", "conduction_bottom_at": "Γ", "least_direct_gap_eV": 3.55, "least_direct_gap_at": "Γ", "numerical_error_eV": 0.25, "quasiparticle_weight_at_valence_top": 0.75, "quasiparticle_weight_at_conduction_bottom": 0.8, "gap_between_the_same_states_in_r²SCAN_eV": 1.72, "gap_between_the_same_states_with_bare_exchange_eV": 10.2, "band_gap_with_spin_orbit_eV": 3.23, "least_direct_gap_with_spin_orbit_eV": 3.51}, "ground_state": {"method": "r²SCAN", "program": "dft", "energy_above_hull_meV_per_atom": 0, "band_gap_eV": 1.72, "band_gap_with_spin_orbit_eV": 1.71, "magnetic_order": "none"}, "notes_on_the_results": {"notes": ["On 16 k-points, with the screening and the empty bands cut off at 100 eV, G₀W₀'s gap is an unconverged 2.90 eV between the final edge states. Extrapolating the mesh, from 8 and 16 points, changes that by 0.00 eV. The DFT code's own correction for the incomplete basis, taken from two further runs on that finer mesh, one without it and one with it and with the program's own choice of bands and screening cutoff, changes it by +0.34 eV. The numerical error is about ±0.25 eV, mostly from the basis. The basis's share of that error isn't measured for this crystal, but is taken as 40% of the correction, and at least 0.25 eV.", "The compact d levels of Ag converge very slowly with the basis in GW, so where they form a band edge, the gap rests on the DFT code's correction for that basis, and may be off by a few tenths of an eV.", "As is usual, this G₀W₀ takes only the self-energy's diagonal, and linearises the quasiparticle equation. The weights Z are from the runs without the basis correction.", "The DFT code gives the quasiparticle levels and their correction for the basis, and our own scripts extrapolate them in k-points and interpolate them onto a denser mesh of k-points."]}, "run_times": {"this_property": ["G₀W₀@r²SCAN quasiparticle energies with their ground state (22 atoms, 2×2×2 k-mesh, 975 bands, 100 eV screening cutoff): 68 s on 4 vCPUs (Intel Xeon).", "G₀W₀@r²SCAN quasiparticle energies with their ground state (22 atoms, 16 k-points, 975 bands, 100 eV screening cutoff): 53 s on 16 vCPUs (Intel Xeon).", "G₀W₀@r²SCAN quasiparticle energies without the basis correction, with their ground state (22 atoms, 16 k-points, 975 bands, 100 eV screening cutoff): 2.7 min on 4 vCPUs (Intel Xeon).", "G₀W₀@r²SCAN quasiparticle energies with the basis correction, with their ground state (22 atoms, 16 k-points, 588 bands, 101 eV screening cutoff): 2.1 min on 4 vCPUs (Intel Xeon).", "r²SCAN+SOC single point with band energies (22 atoms, 32 k-points, with a search for the band edges over many further k-points): 13 s on 16 vCPUs (AMD EPYC).", "r²SCAN single point with band energies (22 atoms, 32 k-points, bands at 1 k-point): 10 s on 4 vCPUs (Intel Xeon).", "Together these used 42 vCPU-minutes."]}}